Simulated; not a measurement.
{"formula": "Rh2(SeO3)3", "space_group": "P6_3/m", "property": "spin–orbit splittings at the band edges", "method": {"name": "r²SCAN with spin–orbit coupling", "program": "dft", "known_error": "In our tests on 11 semiconductors with no atom heavier than tellurium, r²SCAN's split-off energies were typically 5% under the measured ones (in Carrier and Wei, arXiv:cond-mat/0403409), while its gaps are usually too narrow, and its spin splittings have had only one test against measurement (Sakano et al., arXiv:1205.3005)."}, "notes": ["The bands, and so the gap, were made self-consistent with spin–orbit coupling, with no atom moved.", "The crystal has an inversion, which with time reversal keeps every level twofold, so no band's spins are split.", "The remaining notes are on the crystal's structure and ground state.", "In our tests on compounds of Rh, Ir, Pd, Pt or Au with oxygen or a halogen, the gap in r²SCAN was typically 30 to 50% narrower than HSE06's, which may itself be too wide."], "values": {"r²SCAN_gap_without_the_coupling_eV": 1.89, "r²SCAN_gap_with_the_coupling_eV": 1.86, "valence_top_at": "K", "conduction_bottom_at": "K", "valence_spin_splitting_meV": 0, "valence_spin_splitting_coefficient_α_eV_Å": 0, "conduction_spin_splitting_meV": 0, "conduction_spin_splitting_coefficient_α_eV_Å": 0}, "structure": {"cell": {"a": 7.854, "c": 7.482}, "sites": [["Rh", "4f", "1/3", "2/3", 0.0632], ["Se", "6h", 0.3135, 0.0411, 0.25], ["O", "6h", 0.11, 0.5366, 0.25], ["O", "12i", 0.1823, 0.7701, 0.569]], "relaxed_in": "r²SCAN", "starting_structure": "a calculated one from the Open Quantum Materials Database"}, "ground_state": {"method": "r²SCAN", "program": "dft", "energy_above_hull_meV_per_atom": 13, "magnetic_order": "none"}, "notes_on_the_results": {"notes": ["Without the coupling, neither edge is a threefold level that lies clear of the other bands, so no split-off energy is given."]}, "run_times": {"this_property": ["r²SCAN+SOC single point with band energies (28 atoms, 3×3×3 k-mesh, with a search for the band edges over many further k-points): 17 s on 16 vCPUs (AMD EPYC)."]}}